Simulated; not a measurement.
{"material": "amorphous Bi₄₉Ti₃₁Nb₂₀ oxide", "nominal_atomic_percent": {"Bi": 17.16, "Nb": 7.01, "O": 64.97, "Ti": 10.86}, "how_its_cells_were_made": "The learned potential PET-MAD-S 1.6 cooled 6 melts of about 100 atoms (starting temperature 3400 to 3900 K) at 75 to 85 K/ps, with its pressure corrected to DFT's, to 45% of their starting temperature, and then to 300 K in a few ps. VASP, in r²SCAN+rVV10 without spin, then relaxed each glass's atoms and volume at 0 K. Springs kept the hot anions from pairing. So fast a quench leaves more disorder than a real glass has, and the composition may really crystallise or unmix.", "cell": "Number 5 of 6. One cell's values scatter about the glass's.", "atoms_in_the_cell": {"Bi": 17, "Nb": 7, "O": 65, "Ti": 11}, "structure": {"method": "A learned potential's quench, last relaxed in r²SCAN+rVV10 by our DFT code.", "cubic_cell_side_angstrom": 11.204, "positions_angstrom": {"Bi": [[3.96, 2.97, 10.85], [3.08, 10.68, 6.35], [3.21, 8.76, 10.21], [9.27, 5.65, 10.48], [0.56, 1.03, 0.72], [3.68, 6.69, 6.83], [5.16, 8.66, 4.28], [2.09, 5.88, 0.8], [0.53, 8.03, 8.16], [10.98, 8.67, 1.1], [9.03, 7.81, 5.46], [7.69, 3.64, 1.83], [3.63, 0.01, 1.62], [6.86, 10.02, 0.69], [7.74, 3.89, 5.71], [2.49, 2.61, 4.36], [8.15, 2.45, 9.01]], "Nb": [[0.3, 10.67, 3.83], [1.47, 7.79, 4.36], [4.78, 5.41, 3.58], [6.86, 8.21, 8.91], [8.96, 10.28, 8.15], [6.01, 1.13, 4.42], [1.14, 3.56, 8.94]], "O": [[3.5, 4.46, 4.53], [4.76, 4.35, 7.63], [1.08, 10.17, 1.93], [10.6, 6.39, 7.37], [0.27, 3.04, 4.98], [3.06, 2.55, 8.95], [3.05, 7.02, 3.83], [6.31, 7.74, 10.93], [6.28, 4.34, 3.58], [0.49, 2.02, 9.95], [8.43, 8.99, 9.68], [7.06, 0.14, 2.54], [0.28, 5.96, 4.68], [10.87, 4.5, 9.52], [10.84, 8.98, 4.44], [7.45, 0.2, 9.12], [4.48, 0.49, 7.86], [0.65, 7.34, 2.57], [10.47, 10.72, 9.38], [4.26, 5.05, 1.7], [2.69, 7.47, 8.65], [8.19, 8.57, 1.49], [8.44, 3.72, 10.84], [9.34, 4.21, 3.18], [5.72, 7.0, 2.44], [7.45, 4.15, 7.91], [5.39, 6.92, 8.14], [4.79, 0.65, 11.0], [3.81, 7.01, 0.1], [1.78, 10.23, 7.95], [5.68, 5.01, 10.43], [5.91, 2.26, 9.09], [7.62, 6.44, 8.94], [10.57, 5.88, 1.03], [0.62, 4.09, 2.57], [4.16, 8.73, 6.3], [5.49, 9.59, 9.37], [0.95, 0.38, 5.44], [5.05, 9.6, 1.63], [2.27, 4.51, 10.32], [9.26, 0.7, 7.17], [9.7, 3.28, 6.58], [2.5, 2.0, 0.94], [7.3, 8.29, 4.14], [7.58, 5.73, 1.27], [1.33, 7.83, 11.04], [1.75, 10.98, 10.53], [9.46, 1.96, 2.0], [10.13, 9.26, 7.13], [7.5, 9.1, 7.33], [8.97, 5.6, 5.67], [0.63, 1.73, 7.63], [0.75, 1.33, 2.96], [5.67, 2.19, 5.94], [5.92, 10.69, 5.13], [4.47, 1.3, 3.28], [9.89, 10.51, 2.52], [5.35, 6.56, 5.05], [1.5, 7.8, 6.26], [1.13, 4.38, 7.25], [2.08, 9.62, 4.17], [9.95, 0.75, 4.54], [7.72, 1.94, 4.18], [3.08, 2.17, 6.32], [9.26, 6.86, 3.35]], "Ti": [[6.07, 5.23, 8.67], [10.7, 1.61, 6.22], [5.58, 0.32, 9.29], [10.77, 2.84, 3.26], [10.8, 5.03, 6.24], [7.66, 7.28, 2.54], [4.41, 2.51, 7.49], [0.86, 0.3, 9.01], [5.52, 6.36, 0.57], [8.77, 0.62, 3.04], [10.64, 5.69, 2.85]]}}, "density": {"method": "The volume that VASP's r²SCAN+rVV10 gave after the learned potential's quench.", "known_error": "It was 4% from the measured density (root mean square) in 45 oxide glasses and dense films.", "g_per_cm3": 6.81}, "thermal_conductivity": {"method": "Calculated by the harmonic theory of Allen and Feldman, in r²SCAN+rVV10 without spin, by our plane-wave PAW DFT code. That relaxed the cell's atoms again at its volume, to 0.003 eV/Å, and found its force constants by perturbation theory, at 500 eV and Γ. They were interpolated to 4×4×4 wavevectors, with the long-ranged forces of the Born charges. A mode's diffusivity sums its couplings to the others by the heat flux, and we gave that sum's delta function a Gaussian's standard deviation of 1 meV, which is four spacings of the lower half of the modes. The modes have Bose–Einstein statistics, and the structure is frozen at every temperature. Anharmonicity, the long free paths of sound waves, any electrons' heat and a film's interfaces are left out.", "known_error": "It usually reads low, and it failed its check on films. For about 55 bulk oxide glasses at room temperature, it gave a median 0.8 of the measured value, and 0.65 to 1.1 for eight in ten. About a quarter of those were measured as diffusivities, which we multiplied by our own heat capacities. For 19 oxide and nitride films the median was 0.8 too, but that range was 0.5 to 1.6, and it predicted the changes between one laboratory's films no better than assuming none. In–Zn and In–Ga–Zn oxides read 0.45 to 0.75, and no oxide of Hf or Zr could be checked. Other temperatures are nearly unchecked, and the cold values can be much lower still, as Si₃N₄'s was at 100 K.", "cautions": ["Some of these results are doubtful; see the notes after them."], "at_300_k_w_per_m_k": 0.719, "along_x_y_and_z_at_300_k_w_per_m_k": [0.685, 0.794, 0.677], "by_temperature_w_per_m_k": {"100 K": 0.348, "150 K": 0.486, "200 K": 0.59, "250 K": 0.665, "300 K": 0.719, "400 K": 0.786, "500 K": 0.823, "600 K": 0.846}, "notes_on_the_results": {"cautions": ["In this cell, some interpolated modes away from Γ are imaginary, and are left out."]}}, "dielectric_response": {"method": "Perturbation theory in r²SCAN+rVV10 by our DFT code, on a shifted 2×2×2 mesh, with the ions' part from the harmonic modes at Γ. One soft mode can dominate that part in a cell.", "known_error": "These weren't themselves checked against measurements. In 356 oxide cells both constants were a median 2% above those of a method in VASP, whose static constant erred by about 25% against measured oxides. That one was 1.6 to 1.8 times too high for five of nine films with much La or Zr, and only 0.4 to 0.6 of the four highest measured constants, those of Nb₂O₅, SrTa₂O₆, LaLuO₃ and a bismuth borate.", "electronic_dielectric_constant": 5.54, "static_dielectric_constant": 35.8, "mean_born_charges_e": {"Bi": 4.51, "Nb": 6.29, "O": -2.73, "Ti": 5.15}}, "run_times": ["r²SCAN+rVV10 relaxation, perturbation theory with a field and Allen–Feldman sums in our DFT code (100 atoms): 769 s on 16 vCPUs (AMD EPYC)."]}